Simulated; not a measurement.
{"formula": "Y4ZnIn3", "space_group": "P4/mmm", "property": "electric field gradients and quadrupole couplings", "method": {"name": "r²SCAN", "program": "dft", "known_error": "In our tests on 74 crystals, 83 quadrupole couplings of various elements lay typically 10% from the measured ones, and within 25% four times in five, though small ones can be far off."}, "notes": ["The gradients are for atoms at rest. Vzz is the tensor's principal value of largest size. A coupling is the size of eQVzz/h, for the isotope's tabulated quadrupole moment Q (Stone, IAEA, INDC(NDS)-0833, 2021). A site's number counts its element's sites in the structure's order.", "Spin–orbit coupling is left out, which can move the gradients at and beside In. In our tests it moved some heavy elements' by next to nothing, and Bi's in Bi₂Se₃ by over half."], "caution": "Some of these results are doubtful; see the notes after them.", "values": {"sites": {"Y1": {"Vzz_1e21_V_per_m2": 1.34, "asymmetry": 0.0}, "Y2": {"Vzz_1e21_V_per_m2": 0.21, "asymmetry": 0.0}, "Zn": {"Vzz_1e21_V_per_m2": 3.01, "asymmetry": 0.0, "isotope": "67Zn", "quadrupole_coupling_size_MHz": 8.88, "highest_NQR_line_MHz": 2.66}, "In1": {"Vzz_1e21_V_per_m2": -6.5, "asymmetry": 0.0, "Vzz_axis": "along c", "isotope": "115In", "quadrupole_coupling_size_MHz": 121, "highest_NQR_line_MHz": 20.2}, "In2": {"Vzz_1e21_V_per_m2": -6.03, "asymmetry": 0.0, "Vzz_axis": "along c", "isotope": "115In", "quadrupole_coupling_size_MHz": 113, "highest_NQR_line_MHz": 18.8}}}, "structure": {"cell": {"a": 3.622, "c": 15.507}, "sites": [["Y", "2g", 0, 0, 0.1108], ["Y", "2g", 0, 0, 0.3693], ["Zn", "1c", 0.5, 0.5, 0], ["In", "1d", 0.5, 0.5, 0.5], ["In", "2h", 0.5, 0.5, 0.2382]], "relaxed_in": "r²SCAN", "starting_structure": "a calculated one from the Alexandria database"}, "ground_state": {"method": "r²SCAN", "program": "dft", "energy_above_hull_meV_per_atom": 27, "magnetic_order": "none"}, "notes_on_the_results": {"notes": ["By Löwdin's projections, In1's p orbital along the axis of Vzz holds 0.86 electrons, and the two across it 0.76 each on average; In2's p orbital along the axis of Vzz holds 0.91 electrons, and the two across it 0.77 each on average. These counts move charge from anions to cations, so they compare only between sites with like neighbours, and to about 0.03 electron. In our tests an imbalance of under 0.2 electron followed the gradient poorly.", "At Y1, Y2 and Zn, a coarser mesh of k-points may change the gradient by up to a quarter, or by 0.04 × 10²¹ V/m² where it is small."]}, "run_times": {"this_property": ["r²SCAN single point with electric field gradients (8 atoms, 1,944 k-points): 13 s on 16 vCPUs (AMD EPYC).", "r²SCAN single point with electric field gradients (8 atoms, 900 k-points): 25 s on 4 vCPUs (AMD EPYC).", "r²SCAN single point (8 atoms, 484 k-points): 24 s on 4 vCPUs (AMD EPYC).", "Together these used 6.7 vCPU-minutes."]}}